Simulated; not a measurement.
{"film": "amorphous InGaZnO₄", "defect": "an oxygen vacancy", "method": "Plane-wave PAW DFT in VASP 6.6.1, with the potentials In_d, Ga_d_GW, Zn, O and H, at 450 eV, in a periodic amorphous cell of about 72 metal atoms, made self-consistent at the one k-point (¼, ¼, ¼). Each run begins with a rough one in PBEsol, which in a charged cell gives a BRMIX warning, as it starts from neutral atoms. Every run is a single point at a structure that r²SCAN relaxed in our DFT code, in a cell that a learned potential had quenched. A defect's structure is a minimum from a search about one site. It needn't be the lowest there, nor its charge the stable one. The cell has one defect for about 100 O, and a uniform background cancels any charge. Its O are matched to the perfect film's by the least movement, which also names any vacant site, and a distance from the defect is from the nearest of that site and its H. The O K edge is the absorption of X-rays by one O's 1s electron, in the dipole approximation, as the mean of three polarisations. The cell is made self-consistent, without spin, with a whole 1s electron or half of one taken from that O and from the cell, in the meta-GGA r²SCAN or LAK. With that density held, the empty levels are found at four special k-points. A line's energy is its level, plus the cost in total energy of the whole hole in the same functional, plus one constant for each method, which puts crystalline ZnO's highest peak at 537.6 eV, the median of seven published spectra, which span 1.1 eV. Lines are Gaussians, 1 eV wide at half height, and there are no vibrations or excitations of a second electron. Everything is for 528 to 548 eV. The edge is where the cross-section first reaches 0.25 Mb, the mean energy is weighted by it, and a peak is a maximum that stands out by 3% of the highest. An initial-state shift is the depth of r²SCAN's 1s level with no hole, less the mean in the perfect cell. For that, the levels of the half of the atoms that lie furthest from the defect are aligned with the perfect cell's. The O is the hydroxyl's, or at a vacancy the one within 4 Å whose level the vacancy changes most, up or down. It's compared with the O at the same site of the perfect film. A film's spectrum would be the mean over all its O. The initial-state shifts aren't corrected for the charged defect's periodic images or background. In, Ga and Zn count as bonded to O within 2.65, 2.35 and 2.5 Å, and to H within 2.45, 2.2 and 2.25, and H to O within 1.3.", "film's_making": "The film is modelled by 8 cubic, periodic and stoichiometric cells of 168 atoms, with no surface and no hydrogen of their own. A learned potential cooled each from a melt, at 10 K/ps from 1,900 to 700 K, at no pressure. r²SCAN relaxed the cells to zero pressure, though a cube keeps a shear stress of about 1 GPa, and aged them: it put a vacancy (neutral, and +2) or a proton at each O, or a hydride beside each metal atom, relaxed, undid that and relaxed again, and kept any form that was over 0.04 eV lower with no O–O or metal–metal bond. A wider search can still find lower ones. A sputtered or ALD film isn't made so, and its structure may differ.", "known_errors": "At three sites in r²SCAN with a whole hole, a 3×3×3 mesh in place of the four k-points changed the cross-section by 1% on average, and moved the edge and peaks by at most 0.1 eV, though a faint peak can come or go. No larger cell was tried, and no second code has repeated a spectrum.", "lab_check": "Six measured peaks of crystalline β-Ga₂O₃, In₂O₃ and Mg(OH)₂ were compared with our nearest ones. On the scale that we had fixed beforehand, from the highest peaks of ZnO and MgO, r²SCAN's with a whole hole were 1.0 eV off on average, or 30% of the peaks' spacing, which misses our bar of 15%. That matched different peaks of MgO, so after seeing the spectra we set the scale here on ZnO alone. On it the miss is 0.5 eV (15%) with a whole hole in either functional, which is no fresh test. Half a hole does as well on the oxides, but gives no separate first peak in the hydroxide. The heights weren't checked, and we found no measured spectrum of a film like these or of a defect.", "series": "O K edges: oxygen vacancies in amorphous InGaZnO₄", "cell": {"name": "cell 6, site 149", "atoms_with_no_defect": "In24 Ga24 Zn24 O96", "side_Å": 12.75, "film's_density_g/cm³": 5.84}, "charge": "+2", "metals_about_the_vacant_site_in_the_perfect_film": "In3Ga", "atoms_within_4_Å_of_the_defect_or_described_below,_by_their_numbers_in_this_cell,_xyz_in_Å": "the vacant site: 0.00 0.00 0.00; Ga 27: 1.21 1.71 -0.06; In 18: -2.09 0.47 -0.69; O 152: 0.52 1.41 1.71; O 99: -0.76 2.15 -0.49; In 4: -0.35 -0.46 2.35; O 112: 1.44 0.92 -1.73; In 19: 1.36 -1.21 -1.75; O 145: -2.12 0.50 1.54; O 141: -2.04 -1.55 -0.81; O 144: 1.02 -2.57 -0.24; Zn 50: -0.90 -2.92 0.00; O 78: 1.76 -1.13 2.34; O 158: 3.09 0.71 0.60; O 97: -0.56 -2.51 1.95; In 9: -1.24 2.63 1.65; O 72: -0.19 -1.35 -3.09; Ga 33: 1.35 -2.71 1.60; O 80: -2.19 0.82 -2.80; Zn 51: -0.98 2.54 -2.70; O 114: 2.16 3.29 -0.04; Ga 26: 3.23 -0.05 2.31", "about_this_form": ["The film doesn't go back once this defect is undone, so its changes include a lasting rearrangement."], "O": "atom 144", "is": "the most changed O within 4 Å", "neighbours_(and_how_many_O_each_metal_has)": "Ga at 1.88 Å (4 O), Zn at 1.97 Å (4 O), In at 2.06 Å (4 O)", "from_the_defect_Å": 2.78, "in_the_perfect_film": "Ga at 1.82 Å (4 O), Zn at 1.98 Å (4 O), In at 2.10 Å (5 O)", "moved_from_there_Å": 0.41, "initial-state_shift_in_r²SCAN_eV": 0.46, "of_which_the_change_from_the_perfect_film_eV": 0.73, "absorption_in_the_perfect_film": {"cross-section_in_Mb_at_every_0.5_eV_from_528_eV": {"r²SCAN, whole hole": "0.00 0.00 0.00 0.00 0.00 0.01 0.05 0.13 0.24 0.40 0.60 0.72 0.81 0.99 1.09 1.05 0.89 0.81 0.87 0.87 0.75 0.61 0.53 0.57 0.58 0.54 0.51 0.44 0.36 0.31 0.31 0.31 0.31 0.33 0.34 0.35 0.35 0.35 0.36 0.37 0.37", "r²SCAN, half a hole": "0.00 0.00 0.00 0.00 0.01 0.04 0.08 0.15 0.25 0.37 0.48 0.59 0.77 0.95 1.07 1.07 0.96 0.97 1.09 1.12 0.96 0.77 0.74 0.78 0.77 0.76 0.68 0.57 0.47 0.43 0.40 0.38 0.39 0.40 0.41 0.41 0.40 0.40 0.41 0.41 0.40", "LAK, whole hole": "0.00 0.00 0.00 0.00 0.00 0.02 0.06 0.13 0.24 0.41 0.60 0.72 0.83 1.01 1.10 1.04 0.85 0.77 0.82 0.81 0.70 0.56 0.49 0.53 0.56 0.52 0.50 0.44 0.36 0.31 0.32 0.32 0.31 0.33 0.34 0.34 0.34 0.34 0.35 0.36 0.37"}, "peaks_in_eV_(and_Mb)": {"r²SCAN, whole hole": "535.1 (1.10), 537.2 (0.89), 539.8 (0.59)", "r²SCAN, half a hole": "535.2 (1.10), 537.3 (1.13), 539.5 (0.78)", "LAK, whole hole": "535.0 (1.11), 537.2 (0.83), 539.8 (0.56)"}, "edge_eV": {"r²SCAN, whole hole": 532.05, "r²SCAN, half a hole": 532.01, "LAK, whole hole": 532.02}, "mean_energy_eV": {"r²SCAN, whole hole": 538.49, "r²SCAN, half a hole": 538.8, "LAK, whole hole": 538.45}}, "absorption_with_the_defect": {"cross-section_in_Mb_at_every_0.5_eV_from_528_eV": {"r²SCAN, whole hole": "0.00 0.00 0.00 0.00 0.00 0.03 0.12 0.20 0.29 0.44 0.61 0.68 0.75 0.97 1.16 1.15 0.97 0.73 0.66 0.80 0.77 0.63 0.55 0.49 0.44 0.42 0.43 0.42 0.37 0.32 0.29 0.27 0.28 0.32 0.36 0.41 0.44 0.47 0.47 0.48 0.47", "r²SCAN, half a hole": "0.00 0.00 0.00 0.00 0.01 0.06 0.15 0.24 0.35 0.46 0.53 0.56 0.71 0.91 1.12 1.25 1.14 0.90 0.88 1.01 0.97 0.84 0.75 0.66 0.58 0.58 0.58 0.53 0.46 0.40 0.34 0.32 0.33 0.38 0.43 0.47 0.50 0.51 0.53 0.55 0.49", "LAK, whole hole": "0.00 0.00 0.00 0.00 0.01 0.05 0.15 0.20 0.29 0.45 0.62 0.69 0.77 0.98 1.13 1.10 0.91 0.69 0.63 0.75 0.72 0.60 0.53 0.47 0.42 0.41 0.42 0.40 0.35 0.31 0.28 0.27 0.28 0.31 0.36 0.42 0.44 0.47 0.48 0.47 0.46"}, "peaks_in_eV_(and_Mb)": {"r²SCAN, whole hole": "535.2 (1.18), 537.7 (0.82)", "r²SCAN, half a hole": "535.5 (1.25), 537.6 (1.02), 547.4 (0.55)", "LAK, whole hole": "535.1 (1.14), 537.7 (0.77)"}, "edge_eV": {"r²SCAN, whole hole": 531.83, "r²SCAN, half a hole": 531.53, "LAK, whole hole": 531.84}, "mean_energy_eV": {"r²SCAN, whole hole": 538.59, "r²SCAN, half a hole": 538.8, "LAK, whole hole": 538.57}}, "change_from_the_perfect_film_eV": {"edge": {"r²SCAN, whole hole": -0.21, "r²SCAN, half a hole": -0.47, "LAK, whole hole": -0.18}, "mean energy": {"r²SCAN, whole hole": 0.11, "r²SCAN, half a hole": 0.0, "LAK, whole hole": 0.12}}, "run_times": ["r²SCAN ground state, with core levels and field gradients, in VASP, 2 runs (167 to 168 atoms): 497 to 766 s each on 16 vCPUs (AMD EPYC, Intel Xeon).", "r²SCAN single point with a core hole, and its absorption at that density, in VASP, 2 runs (167 to 168 atoms): 1,905 to 2,032 s each on 16 vCPUs (AMD EPYC).", "r²SCAN single point with half a core hole, and its absorption at that density, in VASP, 2 runs (167 to 168 atoms): 1,543 to 2,450 s each on 16 vCPUs (AMD EPYC).", "LAK single point with a core hole, and its absorption at that density, in VASP, 2 runs (167 to 168 atoms): 2,500 to 2,794 s each on 16 vCPUs (AMD EPYC, Intel Xeon).", "LAK ground state, with core levels and field gradients, in VASP, 2 runs (167 to 168 atoms): 797 to 847 s each on 16 vCPUs (AMD EPYC)."]}